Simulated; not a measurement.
{"formula": "KAc(SeO3)2", "space_group": "R-3", "property": "Bader charges", "method": {"name": "r²SCAN, with Bader's analysis of the density", "program": "our DFT code", "known_error": "In our tests on over 100 crystals, our DFT code's and VASP's mean charges of an element differed by 0.01 e in the median, and by about 0.3 e at most, in perchlorates, where our DFT code's match a calculation with all the electrons."}, "notes": ["A Bader charge is not an oxidation state: in a salt it's usually smaller, and in an alloy it also counts how the atoms share the space.", "Our own script averages the atoms' charges, and gives any maximum of the density on a bond between two like atoms of a non-metal or metalloid to those atoms.", "The values leave out spin–orbit coupling.", "The remaining notes are on the crystal's structure and ground state.", "The gap in r²SCAN is typically 20 to 30% too narrow, by our tests."], "values": {"mean_charges_e": {"K": 0.87, "Ac": 2.44, "Se": 2.01, "O": -1.22}, "mean_basin_volumes_Å3": {"K": 19.4, "Ac": 23.5, "Se": 15.8, "O": 18.1}}, "structure": {"cell": {"a": 5.737, "c": 19.369}, "sites": [["K", "3a", 0, 0, 0], ["Ac", "3b", 0, 0, 0.5], ["Se", "6c", 0, 0, 0.28], ["O", "18f", 0.0213, 0.2791, 0.2433]], "relaxed_in": "r²SCAN", "starting_structure": "a calculated one from the Alexandria database"}, "ground_state": {"method": "r²SCAN", "program": "our DFT code", "energy_above_hull_meV_per_atom": 61, "magnetic_order": "none"}, "run_times": {"this_property": ["Our DFT code, r²SCAN single point with Bader charges (10 atoms, 245 k-points): 36 s on 4 vCPUs (Intel Xeon)."]}}